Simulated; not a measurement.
{"formula": "YRu2BC", "space_group": "Cmcm", "property": "electric field gradients and quadrupole couplings", "method": {"name": "r²SCAN", "program": "dft", "known_error": "In our tests on 74 crystals, 83 quadrupole couplings of various elements lay typically 10% from the measured ones, and within 25% four times in five, though small ones can be far off."}, "notes": ["The gradients are for atoms at rest. Vzz is the tensor's principal value of largest size. A coupling is the size of eQVzz/h, for the isotope's tabulated quadrupole moment Q (Stone, IAEA, INDC(NDS)-0833, 2021)."], "caution": "Some of these results are doubtful; see the notes after them.", "values": {"sites": {"Y": {"Vzz_1e21_V_per_m2": 2.15, "asymmetry": 0.04}, "Ru": {"Vzz_1e21_V_per_m2": -3.6, "asymmetry": 0.31, "isotope": "101Ru", "quadrupole_coupling_size_MHz": 40.0, "highest_NQR_line_MHz": 11.8}, "B": {"Vzz_1e21_V_per_m2": 0.56, "asymmetry": 0.97, "Vzz_axis": "along b", "isotope": "11B", "quadrupole_coupling_size_MHz": 0.546, "highest_NQR_line_MHz": 0.313}, "C": {"Vzz_1e21_V_per_m2": -1.89, "asymmetry": 0.47}}}, "structure": {"cell": {"a": 3.562, "b": 10.712, "c": 6.967}, "sites": [["Y", "4c", 0, 0.4508, 0.25], ["Ru", "8f", 0, 0.1708, 0.0649], ["B", "4c", 0, 0.7242, 0.25], ["C", "4a", 0, 0, 0]], "relaxed_in": "r²SCAN", "starting_structure": "a calculated one, made by putting other elements into a structure from the Materials Project or the Crystallography Open Database and relaxing it with the learned potential PET-OMat"}, "ground_state": {"method": "r²SCAN", "program": "dft", "energy_above_hull_meV_per_atom": 48, "magnetic_order": "none"}, "notes_on_the_results": {"notes": ["By Löwdin's projections, B's p orbital along the axis of Vzz holds 0.83 electrons, and the two across it 0.88 each on average. These counts move charge from anions to cations, so they compare only between sites with like neighbours, and to about 0.03 electron. In our tests an imbalance of under 0.2 electron followed the gradient poorly.", "At Y, Ru and C, a coarser mesh of k-points may change the gradient by up to a quarter, or by 0.04 × 10²¹ V/m² where it is small.", "Where the asymmetry is near 1, Vzz's sign and axis say little."]}, "run_times": {"this_property": ["r²SCAN single point with electric field gradients, 2 runs (10 atoms): 11 s (1,440 k-points) and 17 s (3,024 k-points) on 16 vCPUs (AMD EPYC).", "r²SCAN single point (10 atoms, 750 k-points): 34 s on 4 vCPUs (AMD EPYC).", "Together these used 9.7 vCPU-minutes."]}}